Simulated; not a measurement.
{"formula": "SrAlON", "space_group": "Pca2_1", "property": "electric field gradients and quadrupole couplings", "method": {"name": "r²SCAN", "program": "dft", "known_error": "In our tests on 74 crystals, 83 quadrupole couplings of various elements lay typically 10% from the measured ones, and within 25% four times in five, though small ones can be far off."}, "notes": ["The gradients are for atoms at rest. Vzz is the tensor's principal value of largest size. A coupling is the size of eQVzz/h, for the isotope's tabulated quadrupole moment Q (Stone, IAEA, INDC(NDS)-0833, 2021).", "The remaining notes are on the crystal's structure and ground state.", "The gap in r²SCAN is typically 20 to 30% too narrow, by our tests."], "caution": "Some of these results are doubtful; see the notes after them.", "values": {"sites": {"Sr": {"Vzz_1e21_V_per_m2": -9.99, "asymmetry": 0.35, "isotope": "87Sr", "quadrupole_coupling_size_MHz": 73.7, "highest_NQR_line_MHz": 12.2}, "Al": {"Vzz_1e21_V_per_m2": 1.91, "asymmetry": 0.71, "Vzz_axis": "at 16° to its shortest bond (to O)", "isotope": "27Al", "quadrupole_coupling_size_MHz": 6.79, "highest_NQR_line_MHz": 1.88}, "O": {"Vzz_1e21_V_per_m2": 1.47, "asymmetry": 0.55, "isotope": "17O", "quadrupole_coupling_size_MHz": 0.91, "highest_NQR_line_MHz": 0.259}, "N": {"Vzz_1e21_V_per_m2": 1.4, "asymmetry": 0.93, "isotope": "14N", "quadrupole_coupling_size_MHz": 0.69, "highest_NQR_line_MHz": 0.678}}}, "structure": {"cell": {"a": 5.831, "b": 7.338, "c": 5.32}, "sites": [["Sr", "4a", 0.0543, 0.1718, 0], ["Al", "4a", 0.086, 0.593, 0.0047], ["O", "4a", 0.0012, 0.1638, 0.4882], ["N", "4a", 0.1367, 0.5443, 0.3428]], "relaxed_in": "r²SCAN", "starting_structure": "a calculated one from the Open Quantum Materials Database"}, "ground_state": {"method": "r²SCAN", "program": "dft", "energy_above_hull_meV_per_atom": 89, "magnetic_order": "none"}, "notes_on_the_results": {"notes": ["By Löwdin's projections, Al's p orbital along the axis of Vzz holds 0.46 electrons, and the two across it 0.47 each on average. These counts move charge from anions to cations, so they compare only between sites with like neighbours, and to about 0.03 electron. In our tests an imbalance of under 0.2 electron followed the gradient poorly.", "Where the asymmetry is near 1, Vzz's sign and axis say little."]}, "run_times": {"this_property": ["r²SCAN single point with electric field gradients (16 atoms, 160 k-points): 15 s on 4 vCPUs (AMD EPYC).", "r²SCAN single point (16 atoms, 160 k-points): 28 s on 4 vCPUs (AMD EPYC).", "Together these used 2.9 vCPU-minutes."]}}